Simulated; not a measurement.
{"material": "amorphous Si₃N₄", "defect": "W in place of Si", "method": "These results are calculated by density functional theory, in the hybrid HSE06 unless a key names another functional. The film is modelled by 6 periodic cells, with no surface, which were chosen from 32 for a low energy, a wide gap and few dangling bonds. First learned NEP potentials quenched them from the melt at about 20 K/ps and a chosen density, with springs against gas molecules, and the learned PET-MAD-S 1.6 annealed those. r²SCAN then aged each by keeping whichever of over 100 local disturbances lowered it, and r²SCAN+rVV10 relaxed it to zero stress. Plain r²SCAN then relaxed its atoms once more. Each site is a random Si atom of a cell. The film only relaxes about the defect, and isn't melted or annealed with it, so an impurity that was there during growth may be bonded otherwise. Our plane-wave PAW DFT code relaxed each charge at fixed volume and spin, first in r²SCAN (500 eV) from distorted starts and from the neighbouring charges' structures, and then in HSE06 (450 eV) from the best of those, at Γ. Spin–orbit coupling and zero-point motion are left out. Charged cells have Kumagai and Oba's correction, and vertical levels that of Gake et al., both in our own code, with the film's dielectric constants from perturbation theory in r²SCAN, at Γ in one to three of its cells.", "known_error": "In our tests, mostly on vacancies, H and main-group guests in oxides and nitrides, a site's thermodynamic level in HSE06 moved by 0.05 eV in VASP at the same structures (root mean square), by 0.2 in a cell four times as large, and by 0.2 with 60% more starts, which moved a mean of six sites by 0.1. Most hardly moved, and a few by 1 eV or more. Those starts moved HSE06's vertical levels by 0.4 eV, and formation energies in both HSE06 and r²SCAN by 0.2, apart from two sites in Si₃N₄. Where we compared them, HSE06's gaps of such cells lay from about 1.5 eV under measured ones (SiO₂ and AlN) to about 1 over (Nb₂O₅), so whether a level near an edge is in a real film's gap isn't settled.", "check_against_measurements": "We found no measured level of an identified defect in an amorphous nitride. In HSE06, eleven vertical levels in amorphous oxides were 0.9 eV from measured absorption, photoemission and detrapping energies (root mean square), which misses our bar of 0.6, though an absorption also has the attraction that these leave out. The error in a change was 1.2 eV, against 2.1 for predicting none. HSE06's thermodynamic levels in two silicate glasses failed against redox potentials in melts: under 80% of pairs were in order, and changes were worse than predicting none. A melt compensates each charge and these cells don't, and the errors follow the defect's charge, by about 1 eV for each unit.", "definitions": "A level is the Fermi level at which two relaxed charges are equal in energy, whatever barrier lies between them. A vertical level keeps the atoms of its first charge, and has no attraction between electron and hole. Each method's edges are its own highest filled and lowest empty levels of the same cell with nothing added. They can be tail states, and they and the film's own traps can lie on the miscoordinated atoms that a fast quench leaves. U is the level at which a charge gains an electron less that at which it loses one. It is given only at sites where every carrier is on or beside the defect, and the spin on the W changes in both steps with no bond between anions made or broken, so its mean needn't be the difference of the mean levels. A carrier counts as spread if under about half of it lies in a sphere of 15 atoms' volume. So small a cell can't hold a shallow, hydrogen-like state. A state with no unpaired electron is spin-restricted. Each method has its own state of each charge, which is the lowest that it found, except that one with a spread carrier has to be 0.7 eV lower to count, and one with a carrier trapped elsewhere 0.5 eV. Charges that weren't tried can be lower, as the film itself can trap further carriers. A bond is any contact within 0.45 Å of the covalent radii's sum that no third atom bridges at over 80°. Formation energies have the Fermi level at the method's own valence edge, and exchange atoms with bcc W and Si. They leave out what the glass itself gained, where undoing the defect shows a gain. If the W held all the change, its formal valence would be the charge plus 4. An atom's spin or share is that in its Voronoi cell.", "charges_tried": ["+2", "+1", "0", "−1"], "site": "4 of 6", "place_angstrom": [6.99, 3.97, 7.55], "bonds_of_the_Si_that_was_there_in_r2scan": "N at 1.62, N at 1.75, N at 1.76, N at 1.80 Å", "the_host_cells_atoms_by_number_of_bonds_in_r2scan": {"N": {"2": 3, "3": 56, "4": 5}, "Si": {"4": 46, "5": 2}}, "structure_before_relaxing_made_from_the_r2scan_host": {"lattice_angstrom": [[10.895, -0.11, -0.23], [-0.111, 10.593, 0.037], [-0.231, 0.037, 10.568]], "positions_angstrom": {"N1": [8.18, 4.23, 0.93], "N2": [6.52, 0.1, 9.46], "N3": [7.82, 9.2, 4.79], "N4": [3.16, 2.53, 0.58], "N5": [0.16, 4.86, 8.09], "N6": [5.73, 0.32, 6.84], "N7": [5.23, 3.56, 2.25], "N8": [5.9, 0.13, 4.06], "N9": [1.57, 10.33, 7.78], "N10": [7.11, 6.58, 0.59], "N11": [5.29, 4.15, 7.15], "N12": [2.09, 9.65, 10.44], "N13": [7.27, 9.54, 2.02], "N14": [4.32, 7.58, 6.56], "N15": [3.23, 3.65, 5.17], "N16": [2.48, 4.24, 2.72], "N17": [7.47, 2.34, 8.16], "N18": [1.25, 0.19, 2.22], "N19": [9.86, 2.35, 6.88], "N20": [9.54, 6.27, 9.98], "N21": [8.59, 1.46, 0.4], "N22": [4.88, 6.47, 9.06], "N23": [1.02, 7.09, 6.51], "N24": [9.58, 3.28, 4.01], "N25": [4.81, 5.26, 4.49], "N26": [6.9, 1.74, 2.34], "N27": [1.92, 1.7, 6.45], "N28": [6.91, 8.38, 7.76], "N29": [8.71, 10.39, 7.96], "N30": [4.51, 9.2, 8.72], "N31": [4.66, 8.19, 0.63], "N32": [4.71, 6.1, 1.79], "N33": [8.92, 7.16, 2.11], "N34": [7.29, 5.13, 8.63], "N35": [2.18, 9.92, 4.8], "N36": [9.76, 3.53, 9.56], "N37": [10.87, 2.75, 1.55], "N38": [7.17, 5.26, 3.31], "N39": [8.37, 8.78, 10.25], "N40": [5.85, 2.62, 10.38], "N41": [7.79, 4.11, 5.99], "N42": [1.22, 1.8, 4.05], "N43": [1.27, 2.48, 8.97], "N44": [5.33, 8.03, 3.6], "N45": [9.33, 7.93, 6.5], "N46": [3.6, 4.05, 9.38], "N47": [-0.28, 8.82, 8.97], "N48": [2.66, 8.55, 2.48], "N49": [1.31, 4.8, 0.21], "N50": [10.42, 10.21, 5.78], "N51": [2.99, 6.85, 4.39], "N52": [9.47, 0.51, 3.03], "N53": [5.72, 2.46, 4.88], "N54": [2.82, 5.52, 7.28], "N55": [0.02, 5.5, 2.73], "N56": [2.38, 7.81, 8.79], "N57": [3.78, 1.49, 3.0], "N58": [8.13, 1.24, 5.53], "N59": [3.88, 1.31, 8.79], "N60": [9.49, 5.95, 4.81], "N61": [0.95, 4.51, 5.32], "N62": [0.29, 7.95, 4.06], "N63": [0.25, 8.2, 1.18], "N64": [6.75, 6.78, 5.57], "Si65": [7.53, 9.54, 8.91], "Si66": [2.08, 3.61, 10.06], "Si67": [6.29, 0.96, 5.51], "Si68": [5.5, 5.11, 2.94], "Si69": [5.27, 7.87, 7.98], "Si70": [10.62, 7.15, 2.35], "Si71": [8.03, 5.71, 1.96], "Si72": [4.94, 7.01, 5.02], "Si73": [5.34, 6.65, 0.23], "Si74": [1.35, 0.1, 6.06], "Si75": [7.65, 8.09, 6.18], "Si76": [7.79, 5.53, 4.99], "Si77": [4.2, 5.05, 8.19], "Si78": [5.13, 0.16, 8.33], "Si79": [10.46, 7.28, 5.35], "Si80": [6.63, 3.06, 1.33], "Si81": [-0.21, 3.17, 8.38], "Si82": [4.85, 3.74, 5.55], "Si83": [8.1, 0.59, 1.91], "Si84": [1.75, 2.88, 5.28], "Si85": [2.38, 0.58, 3.5], "Si86": [2.02, 8.28, 4.08], "Si87": [7.11, 1.65, 9.69], "Si88": [3.44, 8.7, 9.91], "Si89": [10.62, 5.05, 9.49], "Si90": [8.9, 2.9, 5.45], "Si91": [9.89, 9.35, 7.28], "Si92": [9.53, 2.9, 0.5], "Si93": [7.93, 5.56, 10.0], "Si94": [7.91, 8.21, 1.15], "Si95": [9.12, -0.08, 4.68], "Si96": [0.98, 4.37, 1.87], "Si97": [1.35, 9.15, 8.96], "Si98": [4.19, 7.75, 2.26], "Si99": [2.68, 7.22, 7.19], "Si100": [3.54, 2.98, 2.14], "Si101": [11.0, 1.32, 2.58], "Si102": [2.93, 5.1, 4.26], "Si103": [5.48, 1.63, 3.37], "Si104": [6.51, 9.3, 3.63], "Si105": [1.56, 9.36, 1.39], "Si106": [1.18, 5.39, 6.84], "Si107": [2.27, 1.35, 8.1], "Si108": [10.42, 4.69, 4.07], "Si109": [8.53, 1.32, 7.27], "Si110": [9.9, 7.98, 10.1], "Si111": [4.21, 2.55, 9.93], "W112": [6.99, 3.97, 7.55]}}, "gap_in_hse06_ev": 4.14, "gap_in_r2scan_ev": 3.26, "levels": [{"charges": "+2/+1", "above_valence_edge_in_hse06_ev": 1.52, "below_conduction_edge_in_hse06_ev": 2.62, "above_valence_edge_in_r2scan_ev": 1.05}, {"charges": "+1/0", "above_valence_edge_in_hse06_ev": 2.29, "below_conduction_edge_in_hse06_ev": 1.85, "above_valence_edge_in_r2scan_ev": 1.65, "notes_on_hse06": ["Here a carrier lies mainly on the film's atoms beyond the defect's first neighbours at charge 0, in a trap that the film has anyway or that the defect made."]}, {"charges": "0/−1", "above_valence_edge_in_hse06_ev": 2.27, "below_conduction_edge_in_hse06_ev": 1.87, "above_valence_edge_in_r2scan_ev": 1.73, "notes_on_hse06": ["Here a carrier lies mainly on the film's atoms beyond the defect's first neighbours at charge 0 and −1, in a trap that the film has anyway or that the defect made."]}, {"charges": "+1/−1", "above_valence_edge_in_hse06_ev": 2.28, "below_conduction_edge_in_hse06_ev": 1.86, "above_valence_edge_in_r2scan_ev": 1.69, "notes_on_hse06": ["Here a carrier lies mainly on the film's atoms beyond the defect's first neighbours at charge −1, in a trap that the film has anyway or that the defect made."]}], "vertical_levels": [{"from_charge": "+2", "to_charge": "+1", "above_valence_edge_in_hse06_ev": 2.17, "below_conduction_edge_in_hse06_ev": 1.96}, {"from_charge": "+1", "to_charge": "+2", "above_valence_edge_in_hse06_ev": 0.82, "below_conduction_edge_in_hse06_ev": 3.32}, {"from_charge": "+1", "to_charge": "0", "above_valence_edge_in_hse06_ev": 3.57, "below_conduction_edge_in_hse06_ev": 0.57}], "states_in_hse06": [{"charge": "+2", "unpaired_electrons": 0, "lowest_of_the_charges_tried_at_fermi_levels": "below 1.52 eV", "formation_energy_in_r2scan_ev": 1.35, "correction_included_in_hse06_ev": 1.24, "bonds_of_the_added_W": "N at 1.74, N at 1.85, N at 1.89, N at 1.90 Å", "unpaired_electrons_tried_in_either_method": [0], "starts": {"HSE06": 1, "r²SCAN": 6}, "largest_force_ev_per_angstrom": 0.037, "relaxed_positions_of_atoms_that_moved_over_0.15_angstrom": {"N6": [5.94, 0.41, 6.95], "N17": [7.55, 2.24, 8.29], "Si87": [7.11, 1.55, 9.82]}}, {"charge": "+1", "unpaired_electrons": 1, "carriers": "on or beside the defect", "lowest_of_the_charges_tried_at_fermi_levels": "above 1.52 eV and below 2.28 eV", "formation_energy_in_r2scan_ev": 2.4, "correction_included_in_hse06_ev": 0.41, "bonds_of_the_added_W": "N at 1.76, N at 1.91, N at 1.92, N at 1.96 Å", "atoms_with_most_spin": [{"atom": "W112", "spin": 0.67}], "unpaired_electrons_tried_in_either_method": [1], "starts": {"HSE06": 1, "r²SCAN": 8}, "largest_force_ev_per_angstrom": 0.041, "relaxed_positions_of_atoms_that_moved_over_0.15_angstrom": {"N6": [5.85, 0.39, 6.92], "N11": [5.14, 4.17, 7.13], "N17": [7.59, 2.2, 8.3], "N34": [7.37, 5.28, 8.64], "Si87": [7.12, 1.54, 9.79]}}, {"charge": "0", "unpaired_electrons": 2, "carriers": "some trapped elsewhere in the film", "formation_energy_in_r2scan_ev": 4.04, "bonds_of_the_added_W": "N at 1.76, N at 1.92, N at 1.93, N at 1.96 Å", "atoms_with_most_spin": [{"atom": "W112", "spin": 0.67}, {"atom": "Si80", "spin": 0.48, "from_the_added_atom_angstrom": 4.5, "bonds": "N at 1.70, N at 1.72, N at 1.75 Å"}, {"atom": "N1", "spin": 0.13, "from_the_added_atom_angstrom": 4.1, "bonds": "Si at 1.73, Si at 1.77, Si at 1.79 Å"}], "other_minima": [{"uncorrected_energy_over_this_in_hse06_ev": 0.6, "unpaired_electrons": 2, "carriers": "on or beside the defect"}], "unpaired_electrons_tried_in_either_method": [0, 2], "starts": {"HSE06": 3, "r²SCAN": 11}, "largest_force_ev_per_angstrom": 0.04, "relaxed_positions_of_atoms_that_moved_over_0.15_angstrom": {"N1": [8.6, 4.49, 0.83], "N6": [5.87, 0.36, 6.95], "N7": [5.05, 3.42, 2.45], "N11": [5.14, 4.18, 7.15], "N17": [7.56, 2.23, 8.33], "N20": [9.66, 6.38, 9.83], "N34": [7.4, 5.28, 8.67], "Si80": [6.42, 3.06, 1.43], "Si87": [7.1, 1.59, 9.84], "Si93": [8.11, 5.68, 10.08], "Si100": [3.42, 2.89, 2.21]}}, {"charge": "−1", "unpaired_electrons": 1, "carriers": "some trapped elsewhere in the film", "lowest_of_the_charges_tried_at_fermi_levels": "above 2.28 eV", "formation_energy_in_r2scan_ev": 5.77, "correction_included_in_hse06_ev": 0.15, "bonds_of_the_added_W": "N at 1.75, N at 1.92, N at 1.93, N at 1.96 Å", "atoms_with_most_spin": [{"atom": "W112", "spin": 0.67}], "trapped_pairs": [{"what": "a pair of electrons", "mainly_on": [{"atom": "Si80", "share": 0.3, "from_the_added_atom_angstrom": 4.5, "bonds": "N at 1.75, N at 1.75, N at 1.79 Å"}, {"atom": "N1", "share": 0.11, "from_the_added_atom_angstrom": 4.1, "bonds": "Si at 1.73, Si at 1.75, Si at 1.77 Å"}]}], "other_minima": [{"uncorrected_energy_over_this_in_hse06_ev": 1.06, "unpaired_electrons": 1}], "unpaired_electrons_tried_in_either_method": [1, 3], "starts": {"HSE06": 2, "r²SCAN": 15}, "largest_force_ev_per_angstrom": 0.036, "relaxed_positions_of_atoms_that_moved_over_0.15_angstrom": {"N1": [8.7, 4.52, 0.81], "N7": [4.98, 3.34, 2.52], "N11": [5.13, 4.2, 7.13], "N17": [7.55, 2.22, 8.33], "N20": [9.67, 6.39, 9.79], "N34": [7.39, 5.27, 8.69], "N57": [3.68, 1.35, 3.05], "N61": [0.84, 4.43, 5.4], "Si68": [5.62, 4.95, 2.81], "Si80": [6.39, 3.22, 1.42], "Si87": [7.09, 1.6, 9.85], "Si93": [8.13, 5.69, 10.08], "Si100": [3.38, 2.84, 2.21], "Si102": [3.04, 5.11, 4.1]}}]}